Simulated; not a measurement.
{"formula": "Sr2CrSbO6", "space_group": "C2/m", "property": "electronic permittivity and Born charges", "method": {"name": "HSE06 perturbation theory, with the ions held, on the structure from r²SCAN+U (U = 1 eV on Cr), in its magnetic order and averaged over that order's domains", "program": "dft", "known_error": "In our tests of HSE06 on 15 magnetic insulators, beside four in which it gave no value or didn't finish, the electronic permittivity was typically 6% from the measured one, and no crystal's mean error was much over 10%, except in two compounds of Eu, whose values were 20 and 51% too high."}, "notes": ["The indices and the reflectance, at normal incidence, hold well below the gap and above the vibrations, and the polarisability is by Clausius and Mossotti's relation. A single permittivity is a mean over directions, and the single index and the reflectance follow from the mean electronic permittivity. The principal indices are listed lowest first, and the birefringence is their spread.", "Tensors have x along a and y in the plane of a and b, and a Born tensor is that of the atom at its site's listed position, with a row for each direction of the field. An element's sites are numbered in the structure's order.", "The structure's stability wasn't tested in HSE06.", "The values leave out spin–orbit coupling.", "The remaining notes are on the crystal's structure and ground state.", "In our tests on oxides, the gap in r²SCAN with a U missed measured ones by 0.5 eV on average, and was about as often too wide as too narrow.", "r²SCAN+U can choose the wrong magnetic order, or give one to a crystal that really has none."], "values": {"electronic_permittivity": 4.03, "refractive_index": 2.01, "principal_refractive_indices": [2.001, 2.004, 2.014], "birefringence": 0.012, "reflectance_below_the_gap": 0.112, "electronic_polarisability_Å3_per_formula_unit": 14.7, "electronic_permittivity_tensor": [[4.03, 0, -0.02], [0, 4.0, 0], [-0.02, 0, 4.04]], "born_charges_e": [{"site": "Sr", "mean": 2.55, "tensor": [[2.54, 0, -0.04], [0, 2.54, 0], [-0.06, 0, 2.57]]}, {"site": "Cr", "mean": 3.72, "tensor": [[3.71, 0, -0.26], [0, 3.68, 0], [0.22, 0, 3.78]]}, {"site": "Sb", "mean": 5.28, "tensor": [[5.3, 0, 0.26], [0, 5.27, 0], [-0.33, 0, 5.26]]}, {"site": "O1", "mean": -2.34, "tensor": [[-2.99, 0, -0.82], [0, -1.7, 0], [-0.79, 0, -2.34]]}, {"site": "O2", "mean": -2.35, "tensor": [[-2.03, 0.5, 0.43], [0.53, -2.66, -0.76], [0.45, -0.75, -2.37]]}]}, "structure": {"cell": {"a": 9.649, "b": 5.564, "c": 5.608, "beta": 125.55}, "sites": [["Sr", "4i", 0.2503, 0, 0.7477], ["Cr", "2a", 0, 0, 0], ["Sb", "2d", 0, 0.5, 0.5], ["O", "4i", 0.2514, 0, 0.1993], ["O", "8j", 0.0275, 0.251, 0.2793]], "relaxed_in": "r²SCAN+U (U = 1 eV on Cr)", "starting_structure": "a calculated one from the Materials Project"}, "ground_state": {"method": "r²SCAN+U", "program": "dft", "energy_above_hull_meV_per_atom": 0, "magnetic_order": "antiferromagnetic"}, "run_times": {"this_property": ["HSE06 single point (20 atoms, 24 k-points, spin-polarised): 77 s on 16 vCPUs (Intel Xeon).", "HSE06 DFPT permittivity and Born charges with their ground state (20 atoms, 24 k-points, spin-polarised): 10 min on 32 vCPUs (AMD EPYC).", "Together these used 5.8 vCPU-hours."]}}